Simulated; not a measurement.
{"formula": "La2Te5", "space_group": "Cmcm", "property": "a calculation that gave no result", "of": {"calculation": "HSE06 with spin–orbit coupling"}, "method": {"name": "HSE06 with spin–orbit coupling, for the crystal as relaxed in r²SCAN+rVV10", "program": "dft"}, "structure": {"cell": {"a": 4.455, "b": 45.091, "c": 4.476}, "sites": [["La", "4c", 0, 0.0979, 0.25], ["La", "4c", 0, 0.3081, 0.25], ["Te", "4c", 0, 0.1734, 0.25], ["Te", "4c", 0, 0.3809, 0.25], ["Te", "4c", 0, 0.5413, 0.25], ["Te", "4c", 0, 0.7501, 0.25], ["Te", "4c", 0, 0.9588, 0.25]], "relaxed_in": "r²SCAN+rVV10", "starting_structure": "a calculated one from the Materials Project"}, "ground_state": {"method": "r²SCAN+rVV10", "program": "dft", "energy_above_hull_meV_per_atom": 0, "magnetic_order": "none"}, "notes_on_the_results": {"notes": ["The run with spin–orbit coupling didn't finish."]}, "run_times": {"this_calculation": ["r²SCAN+SOC single point with band energies (14 atoms, 120 k-points, with a search for the band edges over many further k-points): 34 s on 16 vCPUs (AMD EPYC).", "HSE06+SOC single point with band energies, unfinished (14 atoms, 72 k-points, bands at 3 k-points): 10 h on 32 vCPUs (AMD EPYC).", "Together these used 320 vCPU-hours."]}}